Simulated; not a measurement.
{"material": "amorphous Hf₀.₇Si₀.₃O₁.₄₅N₀.₃₆ on 4H-SiC", "family": "amorphous insulators on GaN and silicon carbide", "design": {"channel": "4H-SiC", "host": "Hf", "guest": "Si", "share": 0.3, "nitrogen": 0.2}, "what": "one cell of amorphous Hf₀.₇Si₀.₃O₁.₄₅N₀.₃₆", "formula": "Hf26N14O53Si11", "method": "Quenched from the melt with the learned potential PET-MAD, which also gave the vibrations, and relaxed with its cell in r²SCAN (our DFT code). The gap with vibrations is from one snapshot, so its difference from the gap at rest is noisy. A gap is at Γ. It passes over one filled level for every 20 anions, and up to as many empty ones that are spread over fewer than ten atoms. The optical permittivity is from r²SCAN in VASP.", "check_against_measurements": {"summary": "Barriers for holes were compared with 18 photoemission values from three groups, mostly of simple oxides on GaN. A change of insulator within one group's values was 0.63 eV off, against 1.03 eV for predicting no change, but among the metal oxides alone it was hardly better than predicting no change. Barriers for electrons failed the same check (1.6 eV off, no better than no change), and oxynitrides, the interface's own dipole and the other properties are unchecked.", "properties": {"barrier for holes": {"bar": "missed, with an error in a change of 0.63 eV, where 0.5 was allowed and predicting no change gives 1.03", "least_change_taken_as_resolved": "0.65 eV"}}, "failed": {"barrier for electrons": "an error in a change of 1.63 eV, against a bar of 0.50 and 1.60 for predicting no change"}}, "known_limit": "Against 12 measured cases on GaN and SiC, ten of this method's conduction edges were within about 0.8 eV, as often high as low. MgO's was about 3 eV too low, and that of an oxide of Al and Ti 1.5 eV too high. So a change in the barrier for electrons between insulators was no better than predicting none.", "caveats": ["By our own rule, a cell is partly crystallised if its cations' strongest Bragg peak is over half a perfect crystal's. Glassy ones have 0.15 to 0.4 of it, and some lie between.", "The hybrid's gaps of these glasses can miss those of real films by about 2 eV either way. Silica's is 9.9 eV against a measured 8.9 (Afanas'ev and Stesmans, 2000), and MgO's barriers on GaN are 2.3 eV for holes and 0.1 for electrons, against a measured 1.2 and 2.8 (Supardan and colleagues, 2019)."], "quench_ps": 13.8, "partly_crystallised": false, "density_g_cm3": 7.7, "optical_permittivity_zz": 4.242, "gap_ev": {"r2scan": 3.732, "hse06": 4.661, "dielectric_dependent_pbe0": 5.291, "dielectric_dependent_pbe0_with_vibrations": 4.728}, "cations": {"Hf": {"anions_around": 6.231, "median_bond_angstrom": 2.131}, "Si": {"anions_around": 4.0, "median_bond_angstrom": 1.661}}, "largest_force_left_ev_angstrom": 0.033, "structure_from_learned_potential": {"lattice_angstrom": [[10.975, 0.0, 0.0], [0.0, 10.975, 0.0], [0.0, 0.0, 10.975]], "sites_fractional": [["N", 0.3532, 0.9042, 0.0911], ["O", 0.4176, 0.4932, 0.7926], ["Hf", 0.3227, 0.8564, 0.2762], ["O", 0.8948, 0.8526, 0.8273], ["Hf", 0.125, 0.9677, 0.4792], ["Si", 0.1754, 0.1162, 0.7368], ["O", 0.7233, 0.0329, 0.9553], ["O", 0.9878, 0.4159, 0.2212], ["Si", 0.6359, 0.9766, 0.0568], ["O", 0.7647, 0.5513, 0.1755], ["O", 0.9612, 0.3306, 0.9453], ["O", 0.9282, 0.3722, 0.6492], ["Hf", 0.1025, 0.4015, 0.0382], ["O", 0.4667, 0.5102, 0.2062], ["O", 0.6372, 0.6449, 0.5195], ["Hf", 0.9143, 0.2122, 0.5616], ["Hf", 0.8487, 0.4842, 0.3344], ["N", 0.3779, 0.3888, 0.035], ["Si", 0.5075, 0.0929, 0.2521], ["O", 0.5456, 0.0775, 0.11], ["Hf", 0.9619, 0.6786, 0.9161], ["O", 0.4974, 0.2203, 0.8428], ["Hf", 0.2362, 0.9887, 0.9607], ["Hf", 0.2764, 0.6548, 0.515], ["O", 0.2752, 0.3213, 0.6668], ["Si", 0.8612, 0.8918, 0.552], ["O", 0.1324, 0.7322, 0.88], ["O", 0.3587, 0.8788, 0.8573], ["Si", 0.9819, 0.6855, 0.4415], ["O", 0.6335, 0.1401, 0.3283], ["O", 0.5833, 0.7295, 0.7673], ["Si", 0.4201, 0.8128, 0.9854], ["O", 0.4318, 0.5608, 0.5211], ["Hf", 0.0987, 0.618, 0.2217], ["O", 0.1132, 0.9754, 0.7847], ["O", 0.4729, 0.9713, 0.3311], ["Hf", 0.817, 0.0433, 0.2958], ["Hf", 0.5942, 0.3051, 0.4671], ["O", 0.7138, 0.9351, 0.177], ["O", 0.7355, 0.3355, 0.0641], ["O", 0.8983, 0.1634, 0.1734], ["Hf", 0.3218, 0.2332, 0.5192], ["Hf", 0.1064, 0.413, 0.7108], ["N", 0.4951, 0.1598, 0.5532], ["Hf", 0.7917, 0.7524, 0.1977], ["O", 0.1632, 0.9953, 0.2992], ["N", 0.1573, 0.7866, 0.2051], ["Hf", 0.6149, 0.1888, 0.7199], ["N", 0.244, 0.0622, 0.6055], ["O", 0.9777, 0.5477, 0.7865], ["N", 0.3889, 0.6597, 0.9901], ["N", 0.1867, 0.4436, 0.875], ["Si", 0.9619, 0.9789, 0.7926], ["Hf", 0.3391, 0.3516, 0.2166], ["O", 0.3716, 0.6946, 0.3396], ["O", 0.9182, 0.0046, 0.6445], ["N", 0.8821, 0.5871, 0.5055], ["O", 0.737, 0.198, 0.5541], ["O", 0.3916, 0.178, 0.2482], ["Hf", 0.0402, 0.2485, 0.2856], ["O", 0.5894, 0.3813, 0.6316], ["O", 0.9729, 0.1007, 0.413], ["O", 0.7321, 0.5585, 0.7052], ["Hf", 0.837, 0.1988, 0.9881], ["Hf", 0.3532, 0.323, 0.8603], ["N", 0.9271, 0.665, 0.2954], ["O", 0.1656, 0.2635, 0.1475], ["O", 0.6687, 0.4481, 0.3727], ["O", 0.0401, 0.5791, 0.0508], ["O", 0.8122, 0.5342, 0.945], ["Hf", 0.2672, 0.6188, 0.8355], ["N", 0.9924, 0.8287, 0.5004], ["Hf", 0.8317, 0.4317, 0.7946], ["Hf", 0.594, 0.0033, 0.5075], ["O", 0.1172, 0.6196, 0.4194], ["Hf", 0.3538, 0.8937, 0.6518], ["N", 0.2488, 0.1515, 0.868], ["Hf", 0.5337, 0.5709, 0.6777], ["O", 0.8332, 0.7555, 0.0278], ["O", 0.5714, 0.861, 0.9805], ["O", 0.4244, 0.3502, 0.4028], ["Si", 0.7238, 0.481, 0.0522], ["O", 0.181, 0.2589, 0.4029], ["O", 0.791, 0.7854, 0.6362], ["Si", 0.452, 0.5272, 0.0539], ["O", 0.4917, 0.8673, 0.5531], ["O", 0.0667, 0.2055, 0.6864], ["O", 0.344, 0.7118, 0.6872], ["N", 0.7664, 0.9463, 0.4475], ["O", 0.7575, 0.2634, 0.8188], ["O", 0.1844, 0.5584, 0.6472], ["N", 0.2534, 0.8416, 0.4943], ["Hf", 0.5365, 0.5996, 0.3574], ["O", 0.0901, 0.9836, 0.0649], ["O", 0.9088, 0.3211, 0.4119], ["Hf", 0.6904, 0.8635, 0.8076], ["O", 0.9349, 0.9106, 0.2361], ["O", 0.5915, 0.524, 0.0041], ["N", 0.6413, 0.0012, 0.7008], ["Si", 0.7677, 0.6424, 0.5861], ["O", 0.9345, 0.092, 0.8751], ["O", 0.6277, 0.7233, 0.2726], ["Si", 0.0785, 0.916, 0.1948], ["O", 0.2165, 0.4862, 0.203]]}, "structure_after_r2scan": {"lattice_angstrom": [[11.14, -0.227, -0.477], [-0.227, 10.346, 0.187], [-0.477, 0.187, 11.244]], "sites_fractional": [["N", 0.3395, 0.9061, 0.0839], ["O", 0.4135, 0.5117, 0.7888], ["Hf", 0.3015, 0.8521, 0.2643], ["O", 0.8876, 0.8578, 0.8316], ["Hf", 0.1449, 0.0006, 0.4709], ["Si", 0.1844, 0.1061, 0.7292], ["O", 0.7356, 0.0381, 0.9742], ["O", 0.995, 0.4064, 0.2993], ["Si", 0.6371, 0.9922, 0.0625], ["O", 0.7594, 0.5463, 0.1697], ["O", 0.979, 0.3401, 0.9498], ["O", 0.9465, 0.3708, 0.659], ["Hf", 0.1396, 0.4146, 0.0243], ["O", 0.4718, 0.5074, 0.2028], ["O", 0.6353, 0.6351, 0.524], ["Hf", 0.9066, 0.2072, 0.5646], ["Hf", 0.8329, 0.4773, 0.3346], ["N", 0.3545, 0.3886, 0.0357], ["Si", 0.5003, 0.0905, 0.2258], ["O", 0.542, 0.0958, 0.0911], ["Hf", 0.969, 0.6985, 0.9358], ["O", 0.4931, 0.2283, 0.8284], ["Hf", 0.2065, 0.9585, 0.9553], ["Hf", 0.2874, 0.6907, 0.5136], ["O", 0.2876, 0.326, 0.6678], ["Si", 0.8672, 0.8917, 0.5437], ["O", 0.1438, 0.7633, 0.907], ["O", 0.3648, 0.8799, 0.8615], ["Si", 0.9833, 0.6925, 0.4404], ["O", 0.6184, 0.1461, 0.3156], ["O", 0.606, 0.6985, 0.7795], ["Si", 0.4183, 0.8217, 0.9946], ["O", 0.4219, 0.5645, 0.527], ["Hf", 0.0881, 0.6035, 0.2392], ["O", 0.0973, 0.9725, 0.7711], ["O", 0.4783, 0.9513, 0.2974], ["Hf", 0.8127, 0.0799, 0.3038], ["Hf", 0.6219, 0.2815, 0.4614], ["O", 0.7028, 0.9524, 0.1907], ["O", 0.7521, 0.3195, 0.0739], ["O", 0.9191, 0.1683, 0.1765], ["Hf", 0.3615, 0.2351, 0.5379], ["Hf", 0.1305, 0.4133, 0.6884], ["N", 0.5094, 0.1101, 0.5443], ["Hf", 0.7849, 0.7599, 0.1961], ["O", 0.128, 0.0296, 0.2771], ["N", 0.129, 0.7902, 0.2002], ["Hf", 0.6221, 0.1788, 0.7374], ["N", 0.2759, 0.056, 0.6266], ["O", 0.9713, 0.5937, 0.7996], ["N", 0.3932, 0.6596, 0.9902], ["N", 0.1891, 0.4558, 0.8542], ["Si", 0.953, 0.989, 0.7836], ["Hf", 0.3452, 0.3487, 0.222], ["O", 0.3631, 0.6888, 0.3306], ["O", 0.9003, 0.0112, 0.6414], ["N", 0.8807, 0.5817, 0.4981], ["O", 0.7387, 0.2144, 0.6038], ["O", 0.3793, 0.1622, 0.2243], ["Hf", 0.0719, 0.233, 0.2813], ["O", 0.5476, 0.3501, 0.6179], ["O", 0.9779, 0.121, 0.4178], ["O", 0.7396, 0.522, 0.6889], ["Hf", 0.8582, 0.197, 0.9941], ["Hf", 0.3521, 0.3191, 0.861], ["N", 0.9216, 0.6651, 0.2949], ["O", 0.1662, 0.2608, 0.1414], ["O", 0.6572, 0.4516, 0.3784], ["O", 0.0415, 0.568, 0.0612], ["O", 0.8052, 0.5319, 0.9434], ["Hf", 0.2778, 0.6463, 0.821], ["N", 0.9995, 0.8458, 0.4958], ["Hf", 0.8631, 0.434, 0.8055], ["Hf", 0.578, 0.9621, 0.4577], ["O", 0.1186, 0.6326, 0.4263], ["Hf", 0.4268, 0.9319, 0.6807], ["N", 0.2406, 0.1471, 0.8673], ["Hf", 0.54, 0.5444, 0.6732], ["O", 0.8101, 0.7679, 0.0225], ["O", 0.5701, 0.8605, 0.0021], ["O", 0.441, 0.3365, 0.3948], ["Si", 0.7235, 0.4694, 0.0462], ["O", 0.2131, 0.2148, 0.4165], ["O", 0.8054, 0.776, 0.6238], ["Si", 0.4525, 0.5223, 0.0533], ["O", 0.4905, 0.835, 0.5461], ["O", 0.0834, 0.1924, 0.6487], ["O", 0.3331, 0.757, 0.6804], ["N", 0.7653, 0.9647, 0.4473], ["O", 0.7528, 0.2764, 0.8417], ["O", 0.1873, 0.5841, 0.6422], ["N", 0.259, 0.8749, 0.4389], ["Hf", 0.5289, 0.5967, 0.366], ["O", 0.06, 0.9793, 0.0479], ["O", 0.809, 0.2726, 0.403], ["Hf", 0.6939, 0.8393, 0.8534], ["O", 0.9153, 0.9183, 0.2329], ["O", 0.5832, 0.4953, 0.0059], ["N", 0.6015, 0.9795, 0.7589], ["Si", 0.7736, 0.6272, 0.5817], ["O", 0.9269, 0.1131, 0.8504], ["O", 0.6375, 0.7198, 0.2895], ["Si", 0.051, 0.9272, 0.1868], ["O", 0.2157, 0.479, 0.2161]]}, "run_times": ["r²SCAN and HSE06 on the channel's crystal in our DFT code (8 atoms): 8 s on 16 vCPUs (Intel Xeon).", "melt, quench and vibrations of the glass with PET-MAD, 6 runs (104 atoms): 2,120 to 2,513 s each on 4 vCPUs (AMD EPYC).", "r²SCAN relaxation of the glass in our DFT code, 6 runs (104 atoms): 270 to 1,382 s each on 16 vCPUs (Intel Xeon).", "levels of the glass in our DFT code, once with HSE06 and twice with dielectric-dependent PBE0, 6 runs (104 atoms): 652 to 1,276 s each on 16 vCPUs (Intel Xeon).", "melt and quench of the insulator on the channel with PET-MAD, 10 runs (283 atoms): 1,268 to 1,896 s each on 16 vCPUs (AMD EPYC).", "r²SCAN relaxation of the stack in our DFT code, 10 runs (379 atoms): 259 to 612 s each on 16 vCPUs (Intel Xeon)."]}